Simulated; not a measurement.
{"formula": "MoN", "space_group": "P6_3/mmc", "property": "phonon spectrum", "method": {"name": "harmonic phonons by finite displacements in r²SCAN", "program": "The DFT code for the forces and phonopy 4.13 for the interpolation, with our own scripts for the force constants and sums", "known_error": "In our tests on crystals that r²SCAN makes metals without moments, the entropy at 298 K was typically 2% from the measured one and at worst 13% too low (13 crystals), the highest optical frequency at Γ, without any longitudinal shift, typically 4% and at worst 14% (14), and the zone's boundary wasn't tested."}, "notes": ["The force constants are from frozen waves at 8 distinct wavevectors, on a superlattice that is at least 9 Å across.", "The electrons are smeared by 0.15 eV, which weakens any anomaly that comes from the Fermi surface.", "On a superlattice under 10 Å across the displacements may be off by 5% or more, since it has few of the long waves on which they rest.", "The sums over the modes are given whether or not the crystal survives to each temperature, and leave out anharmonicity, thermal expansion and the electrons' part.", "The k-points can move a metal's low modes far: in our tests a denser mesh raised one by half in one metal, and made a large imaginary one real in another.", "An instability that the Fermi surface causes between the calculated wavevectors could be missed, as could a weak one to a uniform strain.", "The Debye temperature is that of a Debye spectrum with the same mean frequency, and can lie far from the usual one, which rests on the sound waves.", "The dispersion's lines are in the reciprocal axes of the conventional cell, and run from Γ up to the wave that doubles the primitive cell. A point with * is interpolated, which is least sure for the lowest branches, and can make a real mode imaginary. On a superlattice under 10 Å across, a low mode with * can be off by half or more, as one was in our test of HfVGe."], "caution": "The crystal's structure or ground state is in some doubt; see the notes after the results.", "values": {"has_imaginary_modes": false, "highest_frequency_cm-1": 615, "optical_frequencies_at_gamma_cm-1": [114, 114, 135, 135, 154, 154, 218, 233, 287, 462, 462, 467, 467, 488, 488, 489, 489, 535, 535, 603, 604], "frequencies_at_zone_boundary_cm-1": {"A": [70, 70, 70, 70, 129, 129, 154, 154, 154, 154, 277, 277, 464, 464, 464, 464, 493, 493, 520, 520, 520, 520, 605, 605], "M": [75, 82, 126, 142, 160, 214, 216, 218, 264, 264, 305, 309, 422, 483, 496, 509, 510, 513, 528, 574, 587, 589, 591, 613], "L": [79, 79, 135, 135, 191, 191, 216, 216, 263, 263, 309, 309, 450, 450, 488, 488, 509, 509, 572, 572, 578, 578, 605, 605]}, "dispersion_cm-1": {"(ζ, 0, 0)": {"ζ = 0": [0, 0, 0, 114, 114, 135, 135, 154, 154, 218, 233, 287, 462, 462, 467, 467, 488, 488, 489, 489, 535, 535, 603, 604], "ζ = 1/8*": [79, 95, 134, 138, 141, 153, 162, 181, 186, 224, 233, 281, 458, 461, 475, 478, 484, 492, 496, 524, 533, 549, 585, 590], "ζ = 1/4*": [131, 150, 158, 161, 182, 187, 207, 209, 242, 244, 254, 274, 446, 465, 484, 488, 501, 508, 523, 525, 559, 561, 580, 585], "ζ = 3/8*": [123, 127, 151, 157, 159, 209, 215, 218, 253, 270, 287, 298, 438, 476, 495, 505, 507, 509, 514, 545, 570, 585, 594, 613], "ζ = 1/2": [75, 82, 126, 142, 160, 214, 216, 218, 264, 264, 305, 309, 422, 483, 496, 509, 510, 513, 528, 574, 587, 589, 591, 613]}, "(ζ, ζ, 0)": {"ζ = 0": [0, 0, 0, 114, 114, 135, 135, 154, 154, 218, 233, 287, 462, 462, 467, 467, 488, 488, 489, 489, 535, 535, 603, 604], "ζ = 1/6": [143, 162, 163, 173, 190, 204, 220, 221, 248, 260, 263, 271, 433, 471, 484, 487, 509, 512, 526, 546, 557, 565, 577, 590], "ζ = 1/4*": [168, 169, 179, 180, 186, 218, 258, 263, 265, 265, 297, 300, 444, 450, 492, 507, 531, 541, 542, 554, 559, 577, 584, 602], "ζ = 1/3": [186, 188, 188, 192, 192, 223, 259, 273, 280, 280, 312, 312, 448, 448, 518, 518, 537, 537, 560, 560, 570, 570, 572, 584], "ζ = 1/2": [75, 82, 126, 142, 160, 214, 216, 218, 264, 264, 305, 309, 422, 483, 496, 509, 510, 513, 528, 574, 587, 589, 591, 613]}, "(0, 0, ζ)": {"ζ = 0": [0, 0, 0, 114, 114, 135, 135, 154, 154, 218, 233, 287, 462, 462, 467, 467, 488, 488, 489, 489, 535, 535, 603, 604], "ζ = 1/8*": [19, 19, 34, 108, 108, 139, 139, 155, 155, 204, 244, 286, 462, 462, 466, 466, 489, 490, 492, 492, 535, 535, 604, 605], "ζ = 1/4*": [37, 37, 67, 97, 97, 145, 145, 155, 155, 182, 258, 285, 463, 463, 465, 465, 490, 491, 501, 501, 532, 532, 604, 605], "ζ = 3/8*": [54, 54, 84, 84, 99, 151, 151, 155, 155, 156, 269, 283, 463, 463, 464, 464, 492, 493, 511, 511, 527, 527, 605, 605], "ζ = 1/2": [70, 70, 70, 70, 129, 129, 154, 154, 154, 154, 277, 277, 464, 464, 464, 464, 493, 493, 520, 520, 520, 520, 605, 605]}}, "density_of_states": {"bin_width_cm-1": 40, "percent_of_modes": [0, 0, 2, 9, 14, 8, 12, 5, 0, 0, 2, 8, 13, 11, 14, 2]}, "mean_frequency_cm-1": 367, "mean_frequency_by_element_cm-1": {"Mo": 221, "N": 512}, "debye_temperature_of_the_mean_frequency_K": 704, "widest_gap_cm-1": 108, "branch_groups": [{"branches": 12, "range_cm-1": [0, 313], "kinetic_energy_percent": {"Mo": 95}}, {"branches": 12, "range_cm-1": [421, 615], "kinetic_energy_percent": {"N": 95}}], "zero_point_energy_meV_per_atom": 68.2, "vibrational_free_energy_meV_per_atom": {"50 K": 68, "100 K": 67, "200 K": 60, "298 K": 46, "600 K": -34, "1000 K": -194}, "vibrational_entropy_J_per_K_mol_atoms": {"50 K": 0.5, "100 K": 3.3, "200 K": 10.6, "298 K": 17.3, "600 K": 32.2, "1000 K": 44.4}, "isochoric_heat_capacity_J_per_K_mol_atoms": {"50 K": 1.7, "100 K": 6.8, "200 K": 14.6, "298 K": 18.9, "600 K": 23.1, "1000 K": 24.3}, "isochoric_specific_heat_at_298_K_J_per_g_K": 0.344, "mean_on_site_force_constant_N_per_m": {"Mo": 318, "N": 222}, "rms_displacement_along_one_axis_at_298_K_Å": {"Mo": 0.048, "N": 0.058}, "rms_displacement_along_one_axis_at_0_K_Å": {"Mo": 0.03, "N": 0.05}, "rms_displacement_by_axis_at_298_K_Å": {"Mo": {"c": 0.045, "perpendicular to c": 0.05}, "N": {"c": 0.06, "perpendicular to c": 0.058}}}, "structure": {"cell": {"a": 2.846, "c": 11.391}, "sites": [["Mo", "2a", 0, 0, 0], ["Mo", "2b", 0, 0, 0.25], ["N", "4f", "1/3", "2/3", 0.1301]], "relaxed_in": "r²SCAN", "starting_structure": "a calculated one from the Materials Project"}, "ground_state": {"method": "r²SCAN", "program": "dft", "energy_above_hull_meV_per_atom": 47, "magnetic_order": "none"}, "notes_on_the_results": {"notes": ["The zone's boundary is listed only where a wave doubles the cell. The softest mode there has 90% of its kinetic energy on Mo, and moves the atoms mostly perpendicular to c. Mo moves furthest.", "The remaining notes are on the crystal's structure and ground state.", "Another structure of this formula, a measured one (COD 1532798) in space group P6_3mc, lies 14 meV per atom below the crystal."]}, "run_times": {"this_property": ["r²SCAN single point (8 atoms, 1,800 k-points): 7 s on 4 vCPUs (AMD EPYC).", "r²SCAN single point, 30 runs: from 18 s (8 atoms, 1,800 k-points) to 8.4 min (48 atoms, 300 k-points) on 16 vCPUs, summing to 60 min.", "phonopy, phonon spectrum and thermal properties from given force constants (8 atoms): 1 s on 4 vCPUs (AMD EPYC).", "phonopy, phonon density of states from given force constants (8 atoms): 1 s on 4 vCPUs (AMD EPYC).", "phonopy, phonon dispersion from given force constants (8 atoms): 1 s on 4 vCPUs (AMD EPYC).", "Together these used 16 vCPU-hours."]}}